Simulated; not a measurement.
{"material": "amorphous Si₇₇B₂₃ oxynitride with 48% N", "nominal_atomic_percent": {"B": 9.13, "N": 28.95, "O": 31.37, "Si": 30.55}, "how_its_cells_were_made": "The learned potential PET-MAD-S 1.6 cooled 6 melts of about 101 atoms (starting temperature 4100 to 4400 K) at 110 to 120 K/ps, with its pressure corrected to DFT's, to 45% of their starting temperature, and then to 300 K in a few ps. VASP, in r²SCAN+rVV10 without spin, then relaxed each glass's atoms and volume at 0 K. Springs kept the hot anions from pairing. So fast a quench leaves more disorder than a real glass has, and the composition may really crystallise or unmix.", "caution": "Some of these results are doubtful; see the notes after them.", "cell": "Number 4 of 6. One cell's values scatter about the glass's.", "atoms_in_the_cell": {"B": 9, "N": 29, "O": 32, "Si": 31}, "structure": {"method": "A learned potential's quench, last relaxed in r²SCAN+rVV10 by our DFT code.", "cubic_cell_side_angstrom": 10.67, "positions_angstrom": {"B": [[9.76, 1.88, 3.95], [1.46, 9.59, 1.39], [3.25, 4.73, 9.21], [1.43, 2.92, 4.82], [0.24, 0.49, 2.06], [5.49, 6.21, 7.58], [9.73, 3.68, 7.95], [5.45, 3.87, 8.82], [0.58, 7.18, 5.59]], "N": [[10.47, 7.14, 1.56], [2.07, 8.59, 2.35], [5.16, 7.05, 6.69], [3.97, 7.78, 4.16], [1.98, 10.1, 7.97], [4.54, 0.91, 0.59], [9.01, 8.7, 10.36], [5.14, 5.36, 3.84], [1.61, 0.48, 1.66], [6.67, 1.17, 6.42], [6.93, 3.96, 5.96], [2.52, 0.97, 9.83], [0.16, 2.24, 4.82], [8.78, 4.73, 7.8], [6.4, 9.61, 0.05], [8.0, 0.26, 8.72], [9.41, 2.36, 7.42], [5.3, 0.35, 8.38], [6.57, 2.93, 8.63], [0.01, 6.47, 9.5], [2.45, 5.81, 2.55], [10.26, 0.11, 6.68], [0.21, 6.31, 6.78], [5.04, 9.57, 2.43], [0.21, 6.85, 4.19], [7.92, 5.75, 3.03], [9.84, 1.32, 2.63], [5.97, 5.18, 8.35], [2.54, 5.2, 8.01]], "O": [[5.93, 2.74, 4.23], [1.05, 8.45, 5.85], [4.23, 3.98, 6.05], [8.53, 7.31, 7.93], [6.87, 0.85, 2.38], [10.66, 0.91, 9.24], [2.79, 5.95, 5.3], [1.45, 1.96, 7.22], [9.9, 4.5, 3.16], [5.96, 7.16, 1.83], [8.97, 5.12, 0.58], [4.16, 3.68, 9.15], [3.91, 9.23, 9.84], [1.46, 9.2, 0.02], [8.68, 6.1, 5.44], [2.93, 10.29, 4.13], [10.51, 8.8, 8.2], [0.29, 4.04, 8.42], [2.49, 2.42, 4.18], [8.0, 3.07, 1.76], [4.35, 1.41, 3.06], [8.47, 2.0, 4.46], [4.02, 1.14, 5.88], [2.75, 3.07, 1.22], [10.53, 9.75, 1.83], [3.02, 5.28, 10.45], [0.79, 4.7, 0.79], [6.56, 7.63, 4.41], [8.55, 0.63, 0.5], [5.28, 9.55, 5.82], [7.98, 8.78, 2.06], [1.54, 3.93, 5.72]], "Si": [[3.5, 9.07, 3.19], [2.44, 9.85, 9.59], [8.62, 4.52, 2.06], [9.64, 7.8, 9.05], [3.57, 6.15, 3.87], [6.72, 1.29, 8.14], [2.36, 4.67, 1.17], [8.28, 1.46, 1.86], [5.19, 0.27, 6.61], [0.02, 1.75, 6.4], [0.84, 5.6, 8.23], [9.4, 5.87, 3.99], [6.33, 8.74, 1.6], [5.24, 8.01, 5.33], [5.29, 0.57, 2.1], [7.97, 10.1, 10.22], [9.45, 8.54, 1.34], [7.2, 4.2, 7.6], [5.49, 4.12, 5.0], [5.01, 10.42, 9.99], [2.82, 4.72, 6.34], [3.45, 1.13, 4.36], [0.69, 9.49, 7.05], [6.4, 6.47, 3.27], [1.49, 1.03, 8.53], [2.85, 1.48, 0.76], [10.41, 5.85, 0.4], [9.48, 0.77, 8.13], [7.13, 2.36, 5.29], [1.16, 7.14, 2.69], [9.17, 6.16, 6.96]]}}, "density": {"method": "The volume that VASP's r²SCAN+rVV10 gave after the learned potential's quench.", "known_error": "It was 4% from the measured density (root mean square) in 45 oxide glasses and dense films.", "g_per_cm3": 2.58}, "thermal_conductivity": {"method": "Calculated by the harmonic theory of Allen and Feldman, in r²SCAN+rVV10 without spin, by our plane-wave PAW DFT code. That relaxed the cell's atoms again at its volume, to 0.003 eV/Å, and found its force constants by perturbation theory, at 500 eV and Γ. They were interpolated to 4×4×4 wavevectors, with the long-ranged forces of the Born charges. A mode's diffusivity sums its couplings to the others by the heat flux, and we gave that sum's delta function a Gaussian's standard deviation of 1.8 meV, which is four spacings of the lower half of the modes. The modes have Bose–Einstein statistics, and the structure is frozen at every temperature. Anharmonicity, the long free paths of sound waves, any electrons' heat and a film's interfaces are left out.", "known_error": "It usually reads low, and it failed its check on films. For about 55 bulk oxide glasses at room temperature, it gave a median 0.8 of the measured value, and 0.65 to 1.1 for eight in ten. About a quarter of those were measured as diffusivities, which we multiplied by our own heat capacities. For 19 oxide and nitride films the median was 0.8 too, but that range was 0.5 to 1.6, and it predicted the changes between one laboratory's films no better than assuming none. In–Zn and In–Ga–Zn oxides read 0.45 to 0.75, and no oxide of Hf or Zr could be checked. Other temperatures are nearly unchecked, and the cold values can be much lower still, as Si₃N₄'s was at 100 K.", "cautions": ["Some of these results are doubtful; see the notes after them."], "at_300_k_w_per_m_k": 1.04, "along_x_y_and_z_at_300_k_w_per_m_k": [1.06, 1.04, 1.01], "by_temperature_w_per_m_k": {"100 K": 0.396, "150 K": 0.618, "200 K": 0.793, "250 K": 0.929, "300 K": 1.04, "400 K": 1.19, "500 K": 1.28, "600 K": 1.34}, "notes_on_the_results": {"cautions": ["In this cell, halving or doubling the Gaussian changes the value at 100 K by 12%."]}}, "dielectric_response": {"method": "Perturbation theory in r²SCAN+rVV10 by our DFT code, on a shifted 2×2×2 mesh, with the ions' part from the harmonic modes at Γ. One soft mode can dominate that part in a cell.", "known_error": "These weren't themselves checked against measurements. In 356 oxide cells both constants were a median 2% above those of a method in VASP, whose static constant erred by about 25% against measured oxides. That one was 1.6 to 1.8 times too high for five of nine films with much La or Zr, and only 0.4 to 0.6 of the four highest measured constants, those of Nb₂O₅, SrTa₂O₆, LaLuO₃ and a bismuth borate.", "electronic_dielectric_constant": 2.96, "static_dielectric_constant": 5.52, "mean_born_charges_e": {"B": 2.17, "N": -2.13, "O": -1.79, "Si": 3.21}}, "notes_on_the_results": {"caution": ["In this cell, as last relaxed in r²SCAN+rVV10 by our DFT code, boron has only two neighbours within 2 Å at 1 of 9 sites. The learned potential's fast quench often leaves such atoms, which a real glass needn't have. In r²SCAN+rVV10, cells with them typically have a harmonic mode at 1,800 to 2,100 cm⁻¹, which cells without them lack."]}, "run_times": ["r²SCAN+rVV10 relaxation, perturbation theory with a field and Allen–Feldman sums in our DFT code (101 atoms): 306 s on 16 vCPUs (AMD EPYC)."]}